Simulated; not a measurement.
{"formula": "NiPtGa6", "space_group": "C2/m", "property": "Bader charges", "method": {"name": "r²SCAN, with Bader's analysis of the density", "program": "our DFT code", "known_error": "In our tests on over 100 crystals, our DFT code's and VASP's mean charges of an element differed by 0.01 e in the median, and by about 0.3 e at most, in perchlorates, where our DFT code's match a calculation with all the electrons."}, "notes": ["Sites are numbered by element in the order of the structure's list, and are given only where an element's atoms differ by 0.05 e or more.", "A Bader charge is not an oxidation state: in a salt it's usually smaller, and in an alloy it also counts how the atoms share the space.", "Our own script averages the atoms' charges, and gives any maximum of the density on a bond between two like atoms of a non-metal or metalloid to those atoms.", "Electrons between the atoms, as in an electride, count as an atom's unless the density has a maximum there.", "The values leave out spin–orbit coupling."], "structure": {"cell": {"a": 12.104, "b": 3.988, "c": 7.007, "beta": 126.41}, "sites": [["Ni", "2a", 0, 0, 0], ["Pt", "2d", 0, 0.5, 0.5], ["Ga", "4i", 0.098, 0, 0.7842], ["Ga", "4i", 0.2436, 0, 0.2675], ["Ga", "4i", 0.4084, 0, 0.7522]], "relaxed_in": "r²SCAN", "starting_structure": "a calculated one from the Alexandria database"}, "values": {"mean_charges_e": {"Ni": -0.56, "Pt": -1.27, "Ga": 0.31}, "charges_of_unlike_sites_e": {"Ga1": 0.44, "Ga2": 0.2, "Ga3": 0.28}, "mean_basin_volumes_Å3": {"Ni": 13.7, "Pt": 22.6, "Ga": 16.6}}, "ground_state": {"method": "r²SCAN", "program": "our DFT code", "energy_above_hull_meV_per_atom": 82, "magnetic_order": "none"}, "run_times": {"this_property": ["Our DFT code, r²SCAN single point with Bader charges (8 atoms, 675 k-points): 12 s on 16 vCPUs (AMD EPYC)."]}}